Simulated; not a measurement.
{"formula": "TiNb2B4", "space_group": "Immm", "property": "plasma frequency and Fermi velocity", "method": {"name": "r²SCAN", "program": "The DFT code and BoltzTraP2 26.3.1", "known_error": "In our tests on 28 metals, its plasma frequencies missed the measured ones by 13% in the median and were mostly too high, most of all in the magnets Fe and FeSn, at 1.7 and 2.6 times the measured."}, "notes": ["BoltzTraP2 interpolated the bands from 1163 irreducible k-points. The sums over the Fermi surface are at 300 K, without spin–orbit coupling. The plasma frequency is Drude's, unscreened. All electrons are taken to have one mean free path λ, which isn't calculated. Correlations that make electrons heavier are left out."], "values": {"plasma_frequency_eV": 4.25, "rms_fermi_velocity_1e5_m_per_s": 6.25, "resistivity_times_mean_free_path_1e-16_ohm_m2": 18.2, "lowest_plasma_frequency_eV": 4.11, "highest_plasma_frequency_eV": 4.49, "resistivity_times_mean_free_path_along_best_axis_1e-16_ohm_m2": 16.1, "resistivity_times_mean_free_path_along_worst_axis_1e-16_ohm_m2": 19.9}, "structure": {"cell": {"a": 3.109, "b": 3.281, "c": 13.988}, "sites": [["Ti", "2a", 0, 0, 0], ["Nb", "4j", 0.5, 0, 0.1844], ["B", "4i", 0, 0, 0.4377], ["B", "4j", 0.5, 0, 0.3706]], "relaxed_in": "r²SCAN", "starting_structure": "a calculated one from the Open Quantum Materials Database"}, "ground_state": {"method": "r²SCAN", "program": "dft", "energy_above_hull_meV_per_atom": 18, "magnetic_order": "none"}, "notes_on_the_results": {"notes": ["The plasma frequency is 4.49 eV along a, 4.14 along b and 4.11 along c, with a root mean square of 4.25. On their own k-mesh, these sums have 0.18 states per eV and atom at the Fermi level.", "The resistivity times λ is 16.1 × 10⁻¹⁶ Ω m² along a, 19.2 along b and 19.9 along c, with a harmonic mean of 18.2."]}, "run_times": {"this_property": ["r²SCAN single point with band energies, 3 runs (7 atoms, 640 k-points): from 13 s (bands at 192 k-points) to 16 s (bands at 320 k-points) on 4 vCPUs (AMD EPYC), summing to 44 s.", "r²SCAN single point with band energies, 2 runs (7 atoms, 640 k-points): 6 s (bands at 484 k-points) and 9 s (bands at 1,163 k-points) on 16 vCPUs (AMD EPYC).", "BoltzTraP2, band interpolation and Boltzmann transport, 3 runs (7 atoms, 4 bands): from 7 s (192 irreducible k-points) to 11 s (1,163 irreducible k-points) on 4 vCPUs (AMD EPYC), summing to 25 s.", "Together these used 8.6 vCPU-minutes."]}}